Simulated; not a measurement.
{"formula": "VRu3", "space_group": "P6_3/mmc", "property": "magnetocrystalline anisotropy and orbital moments", "method": {"name": "r²SCAN with spin–orbit coupling, in the projected form, by second variation, summed by tetrahedra", "program": "dft", "known_error": "On 20 ferromagnetic metals in our tests, given their measured structures and orders, it had the measured easy direction for 16 and the anisotropy constant within a factor of two for 10, but another order can reverse its sign. r²SCAN has no unique form for spins that can tilt. On 60 random magnets with small cells, in the DFT code but with smearing, older PAW data and coarser k-meshes, the spin–orbit part in its multicollinear form, which we trust less, differed from the projected form's by a median of 21%, and had the other sign for 6. In the projected form, second variation came within 10% of self-consistent runs for 56 of the 58 of those that had both."}, "notes": ["The anisotropy is for 0 K, and includes the dipolar energy. We haven't tested the orbital moments against measurements."], "caution": "The crystal's structure or ground state is in some doubt; see the notes after the results.", "values": {"anisotropy_constant_MJ_per_m3": -0.12, "anisotropy_energy_meV_per_magnetic_atom": -0.042, "easy_plane_at_right_angles_to": "c", "direction_is_clear_of_the_k_point_error": true, "spin_magnetisation_T": 0.06, "orbital_moments_μB": {"spins along c": {"V": -0.012, "Ru": 0.009}, "spins along a": {"V": -0.011, "Ru": 0.005}}}, "structure": {"cell": {"a": 5.415, "c": 4.234}, "sites": [["V", "2c", "1/3", "2/3", 0.25], ["Ru", "6h", 0.8307, 0.6614, 0.25]], "relaxed_in": "r²SCAN", "starting_structure": "a calculated one from the Materials Project"}, "ground_state": {"method": "r²SCAN", "program": "dft", "energy_above_hull_meV_per_atom": 71, "magnetic_order": "ferromagnetic"}, "notes_on_the_results": {"notes": ["Spin–orbit coupling is added to the collinear state by second variation. In r²SCAN the spin moments within atomic spheres are V 0.50, Ru −0.11 μB.", "The spins lie in the plane at right angles to c. Along c they cost 0.042 meV per magnetic atom more, so K = −0.125 MJ/m³, to within about 0.059 from the k-points and how they are summed.", "In meV per magnetic atom, the energy along a less that along c is made of −0.040 from spin–orbit coupling in second variation with smearing, −0.002 from removing the smearing and +0.000 from the dipolar fields between the atoms (without a sample's shape). Half the change in each element's spin–orbit energy is V −0.006, Ru −0.022. That splits what two elements cause together equally between them, and would add up to the first part if second order were exact.", "Orbital moments are means over a site's atoms, projected on orthogonalised (Löwdin) atomic orbitals, in second variation, and positive where parallel to the atom's spin.", "The anisotropy field 2|K|/M would be 5.7 T, but no field, magnetic hardness or energy product is given as a value where μ₀M is under 0.2 T.", "The dipolar part is summed over the spin density of the run without spin–orbit coupling. It leaves out each atom's field on itself, taking an atom to be all the points that lie nearest to it.", "In its projected form, r²SCAN sees the spin density only along the direction that is being tested, so a tilt of the spins away from that direction has no exchange field.", "The finest k-mesh has 3,528 points. The directions' energies are summed on it by tetrahedra, which have no smearing but converge more slowly with the k-mesh. The density, the spin and orbital moments and the elements' shares have a Gaussian smearing of 0.1 eV. The PAW data and the cutoff, of 495 eV, are the defaults of the DFT code.", "The remaining notes are on the crystal's structure and ground state.", "DFT often gives a metal weak moments that the real one lacks, so this one's may not be real."]}, "run_times": {"this_property": ["r²SCAN single point (8 atoms, 441 k-points, spin-polarised): 18 s on 4 vCPUs (Intel Xeon).", "NumPy and SciPy, dipolar sum over the spin density: 4 s on 4 vCPUs (Intel Xeon).", "r²SCAN single point with force-theorem magnetic anisotropy, continued from the converged state (8 atoms, 441 k-points, 3,528-point k-mesh for the non-self-consistent bands, spin-polarised): 2.7 min on 4 vCPUs (Intel Xeon).", "Together these used 12 vCPU-minutes."]}}